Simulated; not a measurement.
{"formula": "SrAg2PbBr6", "space_group": "R-3", "property": "refractive index and optical absorption", "method": {"name": "r²SCAN+rVV10 by independent particles, moved to HSE06's gap, without excitons, local fields, phonons or spin–orbit coupling", "program": "dft", "known_error": "In our tests on 54 crystals with direct gaps over 1.2 eV, it missed the refractive index measured below the gap by 3% on average, while Abbe numbers were about a quarter too high, and absorption near the edge was often only half the measured."}, "notes": ["If p, d or f levels of Pb form a band edge, spin–orbit coupling mixes them, which can brighten a weak or forbidden transition, though not one that parity forbids, and can shrink the spread between polarisations.", "The onsets share the error of HSE06's gap. In our tests on ten halides of Tl or Pb, HSE06 without spin–orbit coupling missed the measured gap by 0.3 eV on average, either way.", "In our tests on five halides of Tl or Pb, HSE06's gap with the coupling was 0.4 to 1.0 eV narrower than the measured one.", "Coordinates of k are in the reciprocal axes of the conventional cell.", "The remaining notes are on the crystal's structure and ground state.", "r²SCAN+rVV10 puts Cu's and Ag's filled d levels too high, so such a compound's gap is typically 1 to 2 eV too narrow, and can close.", "With spin–orbit coupling a gap in r²SCAN+rVV10 is usually too narrow, so it needn't be nearer the real one than the gap without."], "caution": "Some of these results are doubtful; see the notes after them.", "structure": {"cell": {"a": 7.232, "c": 21.113}, "sites": [["Ag", "6c", 0, 0, 0.3318], ["Sr", "3a", 0, 0, 0], ["Pb", "3b", 0, 0, 0.5], ["Br", "18f", 0.0051, 0.3519, 0.9206]], "relaxed_in": "r²SCAN+rVV10", "starting_structure": "a calculated one from the Alexandria database"}, "values": {"refractive_index_at_long_wavelengths": 2.02, "electronic_permittivity": 4.07, "refractive_index_at_589_nm": 2.09, "refractive_index_at_589_nm_by_polarisation": {"across c": 2.08, "along c": 2.12}, "birefringence_at_long_wavelengths": 0.035, "birefringence_at_589_nm": 0.04, "abbe_number": 19, "onset_of_direct_absorption_at_1_per_μm_eV": 4.18, "onset_above_band_gap_eV": 0.17, "onset_of_direct_absorption_at_10_per_μm_eV": 4.27, "direct_absorption_at_589_nm_per_μm": 0, "efficiency_of_an_ideal_solar_cell_0.5_μm_thick_by_direct_absorption_percent": 0.0}, "ground_state": {"method": "r²SCAN+rVV10", "program": "dft", "energy_above_hull_meV_per_atom": 52, "magnetic_order": "none"}, "notes_on_the_results": {"notes": ["Every transition is moved up by 0.70 eV, which makes the least direct gap 4.18 eV, as in HSE06. The band gap in HSE06 is 4.01 eV, and without phonons nothing is absorbed between the two.", "The transition across r²SCAN+rVV10's least direct gap, at the zone-boundary point k = (0.5, 0, 0.5), is weak: its Kane energy 2|p|²/m is 0.55 eV, as a mean over polarisations (0.82 across c and 0.01 along c). The first transition at that point whose mean Kane energy is 1 eV or more lies 0.60 eV higher. But absorption is strong just above that gap, so the transition across the least direct gap doesn't describe the edge.", "Some polarisation reaches 1 per μm at 4.18 eV, and at 4.37 eV all of them do, a spread of 0.19 eV. By axis, it is first reached at 4.18 eV across c and 4.37 eV along c.", "Up to 11 eV, the mean ε₂, smoothed by 0.1 eV, has 5 peaks, of which the lowest in energy and the most prominent are 5.2 at 4.9 eV, 4.9 at 5.9 eV, 4.4 at 7.8 eV and 4.4 at 9.6 eV.", "Spin–orbit coupling, which is left out, narrows the least direct gap by 0.69 eV, and may move the onsets by as much.", "The remaining notes are on the crystal's structure and ground state.", "The crystal's relaxation began in space group P1 with 10 atoms in the primitive cell, and ended within 0.03 Å of the higher symmetry of space group R-3.", "Started from a learned potential's guess instead, DFT relaxes the crystal into another form, with space group R3 and 31.29 Å³ per atom, which is 7 meV per atom lower, and which the energy above the hull doesn't count."]}, "run_times": {"this_property": ["HSE06 single point with band energies (10 atoms, 3×3×3 k-mesh, bands at 10 k-points): 67 s on 16 vCPUs (Intel Xeon).", "r²SCAN+rVV10 single point with independent-particle optics (10 atoms, 60 k-points, 113 bands, k·p interpolation between the k-points): 2.2 min on 4 vCPUs (Intel Xeon).", "r²SCAN+rVV10 single point with independent-particle optics (10 atoms, 60 k-points, 1 k-point for the optics, 29 empty bands): 78 s on 4 vCPUs (Intel Xeon).", "Together these used 32 vCPU-minutes."]}}